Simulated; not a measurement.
{"formula": "Ba2AsSe3Br", "space_group": "Pnma", "property": "point defect", "of": {"defect": "La on Ba's site", "site": ["Ba", "4c", 0.1592, 0.25, 0.6901]}, "method": {"name": "r²SCAN+rVV10 supercell at one k-point, searched from several starting structures in PBEsol, corrected for its size, and set against HSE06's band edges", "program": "VASP 6.6.1, with our DFT code for the band edges and the permittivity, and pydefect 0.10.1 for the correction"}, "notes": ["Charges from +1 to −1 were calculated, in a supercell of 56 atoms whose images lie 12.3 Å apart. There, at one mean-value k-point, away from Γ, VASP relaxed 14 defect structures with PBEsol, and then, with r²SCAN+rVV10, the best at each charge that the defect held. A relaxation stops, often at its first step in the second functional, once it is predicted to gain under 4 meV more in the first or 8 meV in the second, and that gain is counted. One that runs out of steps may have up to 50 meV left. The size correction (after Kumagai and Oba) uses a static permittivity of 9 to 25 by axis. Of two sites it is on the one that is lowest at a charge of +1, by 0.17 eV in PBEsol. Its other charges were started only there, and on another site its levels may differ.", "Where La has a partly filled d or f shell, its levels are less sure, since r²SCAN misplaces such a shell.", "This La has its usual valence at a charge of +1, so at −1 the last electrons may be trapped on the host's atoms beside it. Only the nearest neighbours are listed, so longer bonds may be left out. HSE06 often makes so wide a gap too narrow, by a few tenths of an eV or, in the widest, by over 2 eV, so levels may lie further from one edge or both than is given, and one just inside the true gap may be missed. The edges' error also passes into the formation energies of charged states, and of those with a shallow or localised carrier.", "The remaining notes are on the crystal's structure and ground state.", "The gap in r²SCAN+rVV10 is typically 20 to 30% too narrow, by our tests."], "structure": {"cell": {"a": 12.281, "b": 7.091, "c": 9.993}, "sites": [["Ba", "4c", 0.1291, 0.25, 0.1421], ["Ba", "4c", 0.1592, 0.25, 0.6901], ["As", "4c", 0.4117, 0.25, 0.9715], ["Se", "4c", 0.395, 0.25, 0.2089], ["Se", "8d", 0.209, 0.0017, 0.4175], ["Br", "4c", 0.4479, 0.25, 0.6081]], "relaxed_in": "r²SCAN+rVV10", "starting_structure": "a calculated one from the Open Quantum Materials Database"}, "values": {"host_band_gap_eV": 2.59, "stable_charges": [1, -1], "transition_levels": [{"charges": "+1/-1", "above_valence_band_eV": 1.94, "below_conduction_band_eV": 0.65}], "formation_energy_with_fermi_level_at_valence_band_top_eV": {"+1": -0.53, "-1": 3.35}, "formation_energy_with_fermi_level_in_mid_gap_eV": 0.77, "growth_for_these_energies": {"favours_the_defect": "most", "chemical_potentials_from_elements_at_0_K_eV": {"La": -5.39, "Ba": -4.56}, "in_equilibrium_with": ["elemental As", "solid BaBr₂ from the Materials Project", "solid Ba₂As₂Se₅ from the Materials Project", "solid La₁₀Se₁₉ from the Materials Project"]}}, "ground_state": {"method": "r²SCAN+rVV10", "program": "our DFT code", "energy_above_hull_meV_per_atom": 0, "magnetic_order": "none"}, "notes_on_the_results": {"notes": ["Aligned by the mean electrostatic potential, HSE06's valence-band top lies 0.31 eV below r²SCAN+rVV10's, and its conduction-band bottom 0.24 eV above r²SCAN+rVV10's, whose gap is 2.04 eV with the supercell's settings. Unless it is said below, a deep level stays put while those edges move, so its depth changes by that edge's shift.", "The level (+1/−1) takes more than one electron at once (negative U), and there the charge 0 lies 0.13 eV higher with its electron self-trapped (and its self-interaction taken out).", "At a charge of +1, it has 2 Br at 3.12 to 3.45 Å, 6 Se at 3.13 to 3.43 Å and 1 As at 3.40 Å, where Ba had 2 Br at 3.29 to 3.64 Å, 6 Se at 3.30 to 3.61 Å and 1 As at 3.44 Å. At a charge of −1, it has 5 Se at 2.87 to 3.31 Å, 2 Br at 3.19 to 3.48 Å and 1 As at 3.38 Å, where Ba had 2 Br at 3.29 to 3.64 Å, 6 Se at 3.30 to 3.61 Å and 1 As at 3.44 Å (of which 1 Se is now 3.92 Å away), and one As atom has moved 1.0 Å away from the defect's site.", "The following capture's numbers are only for information, and aren't settled, since one of its two states is never stable. At a charge of 0 the defect can capture a hole from the valence-band top, which frees 2.07 eV. The atoms then move, by 5.3 amu^½ Å in mass-weighted distance, and give 0.75 eV to phonons, so the emission peaks at 1.32 eV. Of that relaxation, 0.18 eV is the correction for the cell's size, mostly for the ions' polarisation beyond it. The motion and its forces are only those within the cell. By the forces that set off that motion, the phonons' mean energy is 17 meV, and so the Huang–Rhys factor is 44. That makes the band 0.27 eV wide at half its height in the cold, and 0.47 eV at 300 K. The two states' parabolas cross 0.58 eV up, which is the classical barrier to capture without light. Any error in HSE06's gap passes into these energies. This capture is at the level (+1/0), 2.07 eV above the valence-band top and 0.52 eV below the conduction-band bottom. That isn't among the levels above, since the state at a charge of 0 misses being stable by 0.13 eV where it comes nearest. In that state the electron traps itself. 36% of its orbital is on one As, with 30% in all on two Se and 8% on one La nearby. The As's 3 bonds to Se, of 2.38 Å, lengthen by between 0.00 and 0.34 Å. The As moves 0.18 Å relative to those neighbours.", "With the Fermi level at the valence-band top, the formation energy is 1.54 eV at a charge of 0. By these runs that charge is never stable.", "Br₂ is taken as no richer than at 1000 K and 1 bar, and all else is at 0 K. With the Fermi level less than 0.53 eV above the valence-band top its energy is below zero, so it would form until it had pushed the Fermi level back."], "on_the_method": {"known_error": "Twenty donors' levels were 0.15 eV from measured ones on average, but the seven deeper than 0.1 eV were 0.4 off and the worst 1.4; formation energies were 0.5 eV off for Schottky and Frenkel pairs, nearly all in halides, and a like calculation of neutral oxygen vacancies was 0.8 eV off."}}, "run_times": {"this_property": ["Our DFT code, r²SCAN single point (28 atoms, 12 k-points): 19 s on 4 vCPUs (Intel Xeon).", "Our DFT code, r²SCAN single point (28 atoms, 54 k-points): 11 s on 16 vCPUs (AMD EPYC).", "Our DFT code, r²SCAN single point with band energies, 3 runs (28 atoms): from 14 s (24 k-points, bands at 4 k-points) to 52 s (12 k-points, bands at 49 k-points) on 16 vCPUs (Intel Xeon), summing to 99 s.", "Our DFT code, HSE06 single point with band energies (28 atoms, 12 k-points, bands at 3 k-points): 6.1 min on 32 vCPUs (Intel Xeon).", "Our DFT code, r²SCAN DFPT Γ-point phonons, permittivity and Born charges with their ground state (28 atoms, 24 k-points, 72-point k-mesh for the density and further k-points of its own for the field's response): 9.6 min on 16 vCPUs (Intel Xeon).", "Our DFT code, r²SCAN DFPT Γ-point phonons with their ground state (28 atoms, 72 k-points): 7.7 min on 16 vCPUs (Intel Xeon).", "pydefect, finite-size charge corrections, 19 runs: 2 to 5 s each on 4 vCPUs, summing to 53 s.", "Its runs, timed or not, include those on the perfect crystal, and any on an element, but not those behind its hull of competing phases."]}}